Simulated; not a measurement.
{"formula": "La2Rh5InB2", "space_group": "P4/mbm", "property": "optical response and colour of a metal", "method": {"name": "r²SCAN", "program": "dft", "known_error": "In our tests on 21 metals, its reflectance near 633 nm missed the measured one by 4 percentage points in the median, but by 19 to 28 in copper, TiN and AuAl₂, and in an earlier test by 38 in VN."}, "notes": ["The spectrum is that of independent particles, without local fields or spin–orbit coupling. The free electrons' damping isn't calculated, but taken as 0.1 eV. The transitions between bands are smeared by 0.1 eV, and their lifetimes, which would smooth peaks and dips, are left out.", "A reflectance is a flat surface's at normal incidence, and the colour is that of its mirror reflection in daylight. They and ε are means over polarisations. The film is free-standing and has that mean ε, and the sunlight is AM1.5G. The sphere is far smaller than the wavelength, and a value for a range is a mean over photon energy.", "r²SCAN misplaces the f levels of La, so the transitions from or to them are unreliable.", "The lowest plasmon is taken as the first energy at which ε₁ rises through zero with an ε₂ under 2, or under 5 if that zero is sharp. The strongest peak of energy loss can lie far higher. Over 8 eV ε₁ often grazes zero, so the plasmon can be many eV wide, and another zero could have counted. Its energy hasn't been tested against measurement."], "values": {"unscreened_plasma_energy_of_free_electrons_eV": 4.15, "least_unscreened_plasma_energy_over_polarisations_eV": 3.66, "polarisation_of_plasmon_and_onset": "along c", "lowest_plasmon_eV": 12.72, "interband_onset_eV": null, "reflectance_percent": {"450 nm": 44, "550 nm": 43, "633 nm": 45, "650 nm": 45}, "permittivity_at_633_nm": {"ε1": 6.1, "ε2": 17}, "interband_ε2": {"0.5 eV": 45, "0.75 eV": 30, "1 eV": 19, "1.25 eV": 13, "1.5 eV": 13, "2 eV": 16, "3 eV": 14, "5 eV": 13}, "colour_CIELAB": {"L*": 72, "a*": 1, "b*": 0, "C*": 1}, "sunlight_absorbed_by_an_opaque_piece_percent": 50, "daylight_through_a_10_nm_film_percent": 30, "width_of_hyperbolic_range_eV": 0.0, "absorption_of_a_small_sphere_in_water_um2_per_um3": {"400 to 700 nm": 12, "700 to 1350 nm": 7.7}, "mean_interband_ε2_from_800_to_2500_nm": 22}, "structure": {"cell": {"a": 9.864, "c": 3.256}, "sites": [["La", "4g", 0.1776, 0.6776, 0], ["Rh", "2c", 0, 0.5, 0.5], ["Rh", "8j", 0.0702, 0.2319, 0.5], ["In", "2a", 0, 0, 0], ["B", "4g", 0.381, 0.881, 0]], "relaxed_in": "r²SCAN", "starting_structure": "a calculated one from the Alexandria database"}, "ground_state": {"method": "r²SCAN", "program": "dft", "energy_above_hull_meV_per_atom": 32, "magnetic_order": "none"}, "notes_on_the_results": {"notes": ["The free electrons' plasma energy is 4.15 eV (3.7 across c and 5.0 along c). The plasmon is given for light polarised along c, where the crystal conducts best. That polarisation's ε₁ first rises through zero at 1.53 eV, but with an ε₂ of 9.0 that is too damped to count as a plasmon. The lowest zero that is sharp, or has little loss, is the plasmon at 12.72 eV.", "Up to 8 eV, the mean ε₂ of the transitions between bands has a local peak of 16 at 1.9 eV. For light polarised along c, the ε₂ of the transitions between bands is already over 1 at 0.3 eV, the lowest energy that is looked at, so no onset is given. A clear window, in which it stays under 1 just above the plasmon, is looked for only where the plasmon lies under 5 eV.", "At 633 nm, by axis, ε is 6.1 + 20i across c and 6.1 + 10i along c. Depending on the polarisation, it reflects 49% across c and 36% along c, a contrast of 13 points.", "The absorption of a small sphere of it in water has no strong, clear peak between 0.5 and 5 eV, but rises to 39 μm² per μm³ by 5 eV. The sphere's plasmon needs ε₁ near −3.5 and a small ε₂.", "From 1.14 eV to 1.53 eV, ε₁ is negative for one polarisation and positive for another. But to count as hyperbolic it has to be larger in size than ε₂ in both, and no such range is 0.05 eV wide. Within that stretch it comes nearest at 1.40 eV, where ε is 7.0 + 15i across c and −4.3 + 9.5i along c."]}, "run_times": {"this_property": ["r²SCAN single point with independent-particle optics (20 atoms, 224 k-points, 112-point k-mesh for the optics, 325 bands, k·p interpolation between the k-points): 5.7 min on 4 vCPUs (Intel Xeon)."]}}